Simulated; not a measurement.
{"formula": "Ag2AuPS4", "space_group": "Fmm2", "property": "band gap", "method": {"name": "HSE06, without phonons or spin–orbit coupling, but for the values that name the coupling", "program": "dft", "known_error": "In our tests on 80 compounds of Cu or Ag, HSE06 missed the measured gap by 0.35 eV on average, and was usually too narrow."}, "notes": ["The change that spin–orbit coupling makes to the gap is from HSE06 made self-consistent with it.", "Coordinates of k are in the reciprocal axes of the conventional cell."], "structure": {"cell": {"a": 7.624, "b": 8.715, "c": 10.742}, "sites": [["Ag", "8b", 0.25, 0.25, 0], ["Au", "4a", 0, 0, 0.1752], ["P", "4a", 0, 0, 0.7515], ["S", "8c", 0, 0.2011, 0.8431], ["S", "8d", 0.2063, 0, 0.6175]], "relaxed_in": "r²SCAN", "starting_structure": "a calculated one from the Alexandria database"}, "values": {"band_gap_eV": 2.12, "gap_type": "indirect", "valence_top_at": "zone-boundary point k = (1, 0, 0)", "conduction_bottom_at": "Γ", "least_direct_gap_eV": 2.44, "least_direct_gap_at": "Γ", "band_gap_with_spin_orbit_eV": 2.11, "least_direct_gap_with_spin_orbit_eV": 2.44}, "ground_state": {"method": "r²SCAN", "program": "dft", "energy_above_hull_meV_per_atom": 59, "band_gap_eV": 1.37, "band_gap_with_spin_orbit_eV": 1.37, "magnetic_order": "none"}, "run_times": {"this_property": ["HSE06 single point with band energies, 2 runs (8 atoms): 8 s (3×3×3 k-mesh, bands at 1 k-point) and 25 s (105 k-points, bands at 5 k-points) on 16 vCPUs (AMD EPYC).", "HSE06+SOC single point with band energies (8 atoms, 3×3×3 k-mesh, bands at 1 k-point): 45 s on 16 vCPUs (AMD EPYC).", "Together these used 21 vCPU-minutes."]}}